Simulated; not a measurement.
{"series": "Core levels after adsorption of the hydrides of Ge, As, Se and Br on fluorinated monoclinic HfO₂(001), with 7.6 bridging F per nm²", "what_changes": "the element", "about": "These values are gathered from the members' own records, and the series may have further members that aren't given here. A pair of members is compared in the methods that have both. The methods disagree on it if two put it in opposite orders, each by more than any stated margin, and it's otherwise too close to tell if one is within that margin. Signs are counted likewise. A percentage is null where the mean size is within the margin. Agreement between methods doesn't show that they're right.", "quantities": [{"quantity": "shift of the named atom's line from the free molecule's, in eV", "methods_and_checks": ["Plane-wave PAW DFT in VASP 6.6.1, as the difference of total energies with and without a core hole, corrected on a surface for the hole's periodic images. Each functional takes the same structure, which r²SCAN+rVV10 in our DFT code relaxed, mostly from a learned potential's proposal. Each element's binding energies are tied to one measured line, so the functionals' agreement on their size shows little, and it's their changes between members that test them. The runs have a frozen core, and on our test molecules r²SCAN's 2p shifts of Al, Si, P and S were on average 6 to 7% larger than all-electron PySCF's, by up to 0.6 eV, and some metals' were off by as large a share or more. A small shift whose initial- and final-state parts nearly cancel can be off by a larger one. A member with unlike atoms of an element gives the sort that its note names. Unless the quantity names an element, that atom can be of another element from one member to the next, as the one that binds comes first. Outside metals each face has its own zero, its vacuum level, so a change of binding energy between faces includes that of their potentials, and spectra wouldn't show it as it stands. Members can differ in their site and coverage, and their own records have the known errors."], "members": [{"member": "GeH4", "note": "3d5/2 of Ge in GeH4, bonded to 4 H; counted from free GeH4's Ge bonded to 4 H; its sort is unchecked against measurements", "r²SCAN": -0.25, "HSE06": -0.2, "PBEsol": -0.34}, {"member": "AsH3", "note": "3d5/2 of As in AsH3, bonded to 3 H, and to Hf of the surface; counted from free AsH3's As bonded to 3 H; its sort is unchecked against measurements", "r²SCAN": -0.02, "HSE06": 0.04, "PBEsol": -0.1}, {"member": "HBr", "note": "3d5/2 of Br in HBr, bonded to H, and to Hf of the surface; counted from free HBr's Br bonded to H; its sort is unchecked against measurements", "r²SCAN": -0.37, "HSE06": -0.34, "PBEsol": -0.48}], "agreement": {"margin": 0.1, "all methods": {"on_each_member's_sign": {"agree": 2, "disagree": 0, "too_close_to_tell": 1}, "on_each_pair's_order": {"agree": 3, "disagree": 0}}, "HSE06 against r²SCAN": {"on_each_member's_sign": {"agree": 2, "disagree": 0, "too_close_to_tell": 1}, "on_each_pair's_order": {"agree": 3, "disagree": 0}, "mean_difference": 0.0467, "mean_absolute_difference_as_percent_of_the_mean_size": 21.9, "mean_absolute_difference_in_changes_between_members_as_percent_of_their_mean_size": 8.6}, "PBEsol against r²SCAN": {"on_each_member's_sign": {"agree": 2, "disagree": 0, "too_close_to_tell": 1}, "on_each_pair's_order": {"agree": 3, "disagree": 0}, "mean_difference": -0.0933, "mean_absolute_difference_as_percent_of_the_mean_size": 43.8, "mean_absolute_difference_in_changes_between_members_as_percent_of_their_mean_size": 8.6}}}, {"quantity": "shift from the substrate's own line, of a surface atom that the species has changed, in eV", "methods_and_checks": ["Plane-wave PAW DFT in VASP 6.6.1, as the difference of total energies with and without a core hole, corrected on a surface for the hole's periodic images. Each functional takes the same structure, which r²SCAN+rVV10 in our DFT code relaxed, mostly from a learned potential's proposal. Each element's binding energies are tied to one measured line, so the functionals' agreement on their size shows little, and it's their changes between members that test them. The runs have a frozen core, and on our test molecules r²SCAN's 2p shifts of Al, Si, P and S were on average 6 to 7% larger than all-electron PySCF's, by up to 0.6 eV, and some metals' were off by as large a share or more. A small shift whose initial- and final-state parts nearly cancel can be off by a larger one. A member with unlike atoms of an element gives the sort that its note names. Unless the quantity names an element, that atom can be of another element from one member to the next, as the one that binds comes first. Outside metals each face has its own zero, its vacuum level, so a change of binding energy between faces includes that of their potentials, and spectra wouldn't show it as it stands. Members can differ in their site and coverage, and their own records have the known errors."], "members": [{"member": "GeH4", "note": "4f7/2 of surface Hf bonded to 4 O, 2 F and H; its sort is unchecked against measurements", "r²SCAN": 0.12, "HSE06": 0.12, "PBEsol": 0.12}, {"member": "AsH3", "note": "4f7/2 of surface Hf bonded to 4 O and 2 F, and to As of the species; its sort is unchecked against measurements", "r²SCAN": 0.02, "HSE06": 0.01, "PBEsol": 0.03}, {"member": "HBr", "note": "4f7/2 of surface Hf bonded to 4 O and 2 F, and to Br of the species; its sort is unchecked against measurements", "r²SCAN": 0.2, "HSE06": 0.2, "PBEsol": 0.19}], "agreement": {"margin": 0.1, "all methods": {"on_each_member's_sign": {"agree": 2, "disagree": 0, "too_close_to_tell": 1}, "on_each_pair's_order": {"agree": 1, "disagree": 0, "too_close_to_tell": 2}}, "HSE06 against r²SCAN": {"on_each_member's_sign": {"agree": 2, "disagree": 0, "too_close_to_tell": 1}, "on_each_pair's_order": {"agree": 1, "disagree": 0, "too_close_to_tell": 2}, "mean_difference": -0.00333, "mean_absolute_difference_as_percent_of_the_mean_size": 2.9, "mean_absolute_difference_in_changes_between_members_as_percent_of_their_mean_size": 5.6}, "PBEsol against r²SCAN": {"on_each_member's_sign": {"agree": 2, "disagree": 0, "too_close_to_tell": 1}, "on_each_pair's_order": {"agree": 1, "disagree": 0, "too_close_to_tell": 2}, "mean_difference": 0.0, "mean_absolute_difference_as_percent_of_the_mean_size": 5.9, "mean_absolute_difference_in_changes_between_members_as_percent_of_their_mean_size": 11.1}}}]}